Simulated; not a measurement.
{"material": "HfIr3B4", "space_group": "P6_3/m (176)", "method": "Plane-wave PAW DFT in our DFT code, on a perfect, fully ordered crystal, which may really be disordered, or stable only at another pressure or temperature. The main method, r²SCAN, relaxed it at 0 K within its space group, and searched its primitive cell for a lower electronic or magnetic state. Its Fermi surface is in r²SCAN, PBEsol, LAK (the meta-GGA of Lebeda, Aschebrock and Kümmel), HSE06 and r²SCAN with spin–orbit coupling, all from that structure and any moments, with no further search. Spin–orbit coupling is left out unless it's named. The interpolated bands were cut into sheets at a row of energies, for a thermal mean at 295 K, and Chambers's formula was summed over the electrons' semiclassical orbits on them, without magnetic breakdown. Except in any section on phonons, the scattering isn't calculated. Every state is assumed to have either the same mean free path λ or the same relaxation time, whose size then cancels from the weak-field Hall coefficient.", "definitions": "The Hall tensor R is that of E = (R B) × J, and is negative for electrons. Its mean is a third of its trace. The Hall density is 1/|eR|, from that mean, and counts the carriers only for a single round pocket. ρλ is the resistivity times an equal path, and its mean is that of the mean conductivity. The Hall mobility is the size of the mean R over the mean resistivity, so in an anisotropic metal it mixes directions. It's left out where the anisotropy is extreme, or puts it above the mobility for every choice of axes. The ballistic conductance is per area of the named plane. x lies along a, y in the plane of a and b, and z at right angles to both.", "tests": "Our tests, as shares of a Hall tensor's largest component (or of 0.5e-10 m³/C, if that is more), for assumed scattering: in the main method, finer meshes and sheets moved about 4,000 metals' tensors at 0 K by a median 0.3%, about one in 100 by over 10%, and the worst by 56%. Our own sum over the triangles stands in for the orbits where the usual sheets failed, where ρλ differs over tenfold between directions, or where the tensors at 0 and 295 K lie very far apart. In PBEsol, VASP with BoltzTraP2 repeated 131 cells of up to 8 atoms within a median 2.5% for equal paths and 5% for equal times, though a tenth were over about 20% off, and the worst 73%. The finer settings moved the mean transverse magnetoresistance at 100 T nm by a median 0.3% of itself and up to 20%, where it's over 0.001%. HSE06's k-mesh is twice as coarse as the others', and neither it nor the phonons' meshes were tested.", "lab_check": "Our Hall coefficients missed their lab check, which was fixed beforehand for equal paths. In 15 nonmagnetic compounds at room temperature, two of them silicides and none an aluminide, the main method's differed from the measured ones by a median 59%, with one sign wrong, and 5 of 14 elements' signs were wrong too. For equal times the compounds' differed by 57%, with no sign wrong. With the phonons' own scattering they differed by 39%, with no sign wrong, in the 14 that gave a value. Most of the measurements are of films or were read off figures, and three doubtful ones were left out. Other studies of three of our worst misses, which we looked for only afterwards, differ from those used by up to tenfold and lie nearer to ours, so these figures may overstate our errors up to twofold.", "series": ["Crystals in P6_3/m with 2+6 B, 6 Ir and 2 X in the primitive cell: Hall coefficients"], "doubts": ["Some of these results are doubtful; see the notes after them."], "with_the_phonons'_scattering": "Its phonons weren't calculated, so its stability is unchecked too.", "Hall_coefficient_at_295_K_for_assumed_scattering_1e-10_m3_C": {"r²SCAN": {"equal_mean_free_paths": {"field along a": -6.98, "field along c": 0.357, "mean": -4.54}, "equal_relaxation_times": {"field along a": -5.48, "field along c": 0.812, "mean": -3.38}}, "PBEsol": {"equal_mean_free_paths": {"field along a": -6.75, "field along c": 1.89, "mean": -3.87}, "equal_relaxation_times": {"field along a": -4.84, "field along c": 2.39, "mean": -2.43}}, "LAK": {"equal_mean_free_paths": {"field along a": -6.75, "field along c": 0.11, "mean": -4.46}, "equal_relaxation_times": {"field along a": -6.3, "field along c": 0.163, "mean": -4.15}}, "HSE06": {"equal_mean_free_paths": {"field along a": -6.23, "field along c": 1.38, "mean": -3.69}, "equal_relaxation_times": {"field along a": -6.52, "field along c": 1.86, "mean": -3.73}}, "r²SCAN with spin–orbit coupling": {"equal_mean_free_paths": {"field along a": -8.03, "field along c": -0.544, "mean": -5.54}, "equal_relaxation_times": {"field along a": -6.02, "field along c": 1.06, "mean": -3.66}}}, "its_mean_for_equal_paths": {"sign": "All 5 methods with a value have it negative, though they share that assumption.", "range_across_methods_1e-10_m3_C": 1.85, "as_percent_of_their_mean_size": 42.0}, "from_that_mean": {"r²SCAN": {"sign": "as of electrons", "Hall_density_1e22_per_cm3": 1.38, "Hall_density_per_atom": 0.15, "Hall_mobility_for_each_nm_of_path_cm2_V_s": 2.27}, "PBEsol": {"sign": "as of electrons", "Hall_density_1e22_per_cm3": 1.61, "Hall_density_per_atom": 0.176, "Hall_mobility_for_each_nm_of_path_cm2_V_s": 1.96}, "LAK": {"sign": "as of electrons", "Hall_density_1e22_per_cm3": 1.4, "Hall_density_per_atom": 0.152, "Hall_mobility_for_each_nm_of_path_cm2_V_s": 2.18}, "HSE06": {"sign": "as of electrons", "Hall_density_1e22_per_cm3": 1.69, "Hall_density_per_atom": 0.184, "Hall_mobility_for_each_nm_of_path_cm2_V_s": 1.79}, "r²SCAN with spin–orbit coupling": {"sign": "as of electrons", "Hall_density_1e22_per_cm3": 1.13, "Hall_density_per_atom": 0.123, "Hall_mobility_for_each_nm_of_path_cm2_V_s": 2.6}}, "by_band_in_r²SCAN_for_equal_paths": {"about": "The bands near the Fermi level, upwards in energy, but for those with next to no part. Two that a screw axis sticks together on a face of the zone count as one.", "bands": [{"percent_of_the_conductivity": 100.0, "part_of_the_mean_Hall_coefficient_1e-10_m3_C": -4.54}]}, "magnetoresistance": {"about": "The rise of the resistivity in a field, in % and to no finer than 0.001, for equal paths. It depends only on the field times the path. A mean is over fields and currents along x, y and z. These values have no lab check.", "transverse_mean": {"r²SCAN": {"100 T nm": 0.74, "1000 T nm": 29.0}, "PBEsol": {"100 T nm": 0.77, "1000 T nm": 29.0}, "LAK": {"100 T nm": 0.81, "1000 T nm": 31.0}, "HSE06": {"100 T nm": 0.85, "1000 T nm": 31.0}, "r²SCAN with spin–orbit coupling": {"100 T nm": 0.87, "1000 T nm": 30.0}}, "longitudinal_mean": {"r²SCAN": {"100 T nm": 0.44, "1000 T nm": 18.0}, "PBEsol": {"100 T nm": 0.49, "1000 T nm": 19.0}, "LAK": {"100 T nm": 0.45, "1000 T nm": 18.0}, "HSE06": {"100 T nm": 0.49, "1000 T nm": 18.0}, "r²SCAN with spin–orbit coupling": {"100 T nm": 0.48, "1000 T nm": 17.0}}, "in_r²SCAN_at_100_T_nm": {"field along x": {"current along x": 0.62, "current along y": 1.1, "current along z": 0.44}, "field along y": {"current along x": 1.2, "current along y": 0.61, "current along z": 0.44}, "field along z": {"current along x": 0.63, "current along y": 0.63, "current along z": 0.088}}}, "Fermi_surface": {"r²SCAN": {"rho_lambda_1e-16_ohm_m2": {"along a": 30.0, "along c": 12.0, "mean": 20.0}, "mean_speed_1e5_m_s": 3.8, "ballistic_conductance_1e15_S_m2": {"(0001)": 0.515, "(10-10)": 0.288, "(11-20)": 0.287, "(10-11)": 0.476}}, "PBEsol": {"rho_lambda_1e-16_ohm_m2": {"along a": 30.4, "along c": 11.6, "mean": 19.8}, "mean_speed_1e5_m_s": 3.67, "ballistic_conductance_1e15_S_m2": {"(0001)": 0.528, "(10-10)": 0.287, "(11-20)": 0.286, "(10-11)": 0.488}}, "LAK": {"rho_lambda_1e-16_ohm_m2": {"along a": 30.2, "along c": 12.4, "mean": 20.5}, "mean_speed_1e5_m_s": 3.7, "ballistic_conductance_1e15_S_m2": {"(0001)": 0.5, "(10-10)": 0.284, "(11-20)": 0.282, "(10-11)": 0.463}}, "HSE06": {"rho_lambda_1e-16_ohm_m2": {"along a": 30.4, "along c": 12.6, "mean": 20.7}, "mean_speed_1e5_m_s": 3.92, "ballistic_conductance_1e15_S_m2": {"(0001)": 0.493, "(10-10)": 0.28, "(11-20)": 0.278, "(10-11)": 0.457}}, "r²SCAN with spin–orbit coupling": {"rho_lambda_1e-16_ohm_m2": {"along a": 32.9, "along c": 12.5, "mean": 21.3}, "mean_speed_1e5_m_s": 3.39, "ballistic_conductance_1e15_S_m2": {"(0001)": 0.49, "(10-10)": 0.266, "(11-20)": 0.264, "(10-11)": 0.453}}}, "at_0_K": {"Hall_coefficient_1e-10_m3_C": {"r²SCAN": {"equal_mean_free_paths": {"field along a": -7.56, "field along c": -0.571, "mean": -5.23}, "equal_relaxation_times": {"field along a": -5.41, "field along c": 0.872, "mean": -3.32}}}, "largest_change_of_a_component_with_finer_meshes_and_sheets_in_r²SCAN": {"equal_mean_free_paths": {"1e-10_m3_C": 0.019, "percent_of_the_largest_component": 0.3}, "equal_relaxation_times": {"1e-10_m3_C": 0.019, "percent_of_the_largest_component": 0.4}}}, "copper_calculated_likewise": {"Hall_coefficient_at_295_K_1e-10_m3_C": {"with_the_phonons'_scattering": {"r²SCAN": -0.399, "PBEsol": -0.389, "RPBE": -0.477}, "equal_mean_free_paths": {"r²SCAN": -0.357, "PBEsol": -0.358, "LAK": -0.35, "HSE06": -0.375}, "equal_relaxation_times": {"r²SCAN": -0.452, "PBEsol": -0.453, "LAK": -0.444, "HSE06": -0.472}}, "transverse_magnetoresistance_at_100_T_nm_percent": {"r²SCAN": 0.027, "PBEsol": 0.027, "LAK": 0.027, "HSE06": 0.028}}, "structure_in_r²SCAN": {"conventional_cell": {"lengths_A": [7.5774, 7.5774, 3.5095], "angles_deg": [90.0, 90.0, 120.0]}, "primitive_vectors_A": [[7.5774, 0.0, 0.0], [-3.7887, 6.5623, 0.0], [0.0, 0.0, 3.5095]], "fractional_sites": [["Hf", 0.3333, 0.6667, 0.25], ["Hf", 0.6667, 0.3333, 0.75], ["Ir", 0.3325, 0.0761, 0.25], ["Ir", 0.9239, 0.2564, 0.25], ["Ir", 0.7436, 0.6675, 0.25], ["Ir", 0.6675, 0.9239, 0.75], ["Ir", 0.0761, 0.7436, 0.75], ["Ir", 0.2564, 0.3325, 0.75], ["B", 0.0, 0.0, 0.0], ["B", 0.0, 0.0, 0.5], ["B", 0.4483, 0.3975, 0.25], ["B", 0.6025, 0.0508, 0.25], ["B", 0.9492, 0.5517, 0.25], ["B", 0.5517, 0.6025, 0.75], ["B", 0.3975, 0.9492, 0.75], ["B", 0.0508, 0.4483, 0.75]]}, "notes_on_the_results": {"doubts": ["In HSE06 the program warned of a possible lower state, with a gap or unpaired spins, though true metals can get that warning too. None was searched for.", "In r²SCAN its ρλ differs 2.5-fold between directions, so a polycrystal's Hall coefficient can lie far from this mean."]}, "run_times": ["r²SCAN relaxation of the crystal, with a search for lower electronic states, in our DFT code (16 atoms): 265 s on 32 vCPUs (AMD EPYC 9755).", "r²SCAN Fermi sheets at 295 K, with their orbits in a magnetic field, in our DFT code (16 atoms): 106 s on 16 vCPUs (Intel Xeon).", "r²SCAN Fermi sheets at 0 K, with their orbits in a magnetic field, in our DFT code, 2 runs (16 atoms): 57 to 124 s each on 16 vCPUs (Intel Xeon).", "PBEsol Fermi sheets at 295 K, with their orbits in a magnetic field, in our DFT code (16 atoms): 42 s on 16 vCPUs (AMD EPYC).", "LAK Fermi sheets at 295 K, with their orbits in a magnetic field, in our DFT code (16 atoms): 54 s on 16 vCPUs (AMD EPYC).", "HSE06 Fermi sheets at 295 K, with their orbits in a magnetic field, in our DFT code (16 atoms): 73 s on 16 vCPUs (AMD EPYC).", "r²SCAN with spin–orbit coupling Fermi sheets at 295 K, with their orbits in a magnetic field, in our DFT code (16 atoms): 188 s on 16 vCPUs (AMD EPYC)."]}